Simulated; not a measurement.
{"formula": "Ru2TiSi", "space_group": "Fm-3m", "property": "phonon spectrum", "method": {"name": "harmonic phonons by finite displacements in r²SCAN", "program": "The DFT code for the forces and phonopy 4.13 for the interpolation, with our own scripts for the force constants and sums", "known_error": "In our tests of r²SCAN on insulators without moments, the highest optical frequency at Γ, without any longitudinal shift, was typically 1.3% from the measured one (91 crystals) and the entropy at 298 K 1.2% (62), with nine in ten within about 6 and 4%, but one soft polar mode was 30% too low."}, "notes": ["The force constants are from frozen waves at 6 distinct wavevectors, on a superlattice that is at least 11 Å across.", "The sums over the modes are given whether or not the crystal survives to each temperature, and leave out anharmonicity and thermal expansion.", "An instability between the calculated wavevectors could be missed, as could a weak one to a uniform strain.", "The Debye temperature is that of a Debye spectrum with the same mean frequency, and can lie far from the usual one, which rests on the sound waves.", "The dispersion's lines are in the reciprocal axes of the conventional cell, and run from Γ up to the wave that doubles the primitive cell. A point with * is interpolated, which is least sure for the lowest branches, and can make a real mode imaginary. Without the LO–TO splitting, its longitudinal modes may be too low at ζ = 0, and any interpolated point is less sure.", "The remaining notes are on the crystal's structure and ground state.", "In an intermetallic compound, boride, carbide or silicide of a transition metal, the gap in r²SCAN can be too wide as well as too narrow."], "caution": "Some of these results are doubtful; see the notes after them.", "values": {"has_imaginary_modes": false, "highest_frequency_cm-1": 444, "optical_frequencies_at_gamma_cm-1": [264, 264, 264, 266, 266, 266, 302, 302, 302], "frequencies_at_zone_boundary_cm-1": {"X": [158, 158, 167, 198, 198, 219, 260, 260, 262, 321, 321, 432], "L": [164, 164, 200, 200, 215, 242, 283, 283, 296, 296, 326, 334]}, "dispersion_cm-1": {"(ζ, 0, 0)": {"ζ = 0": [0, 0, 0, 264, 264, 264, 266, 266, 266, 302, 302, 302], "ζ = 1/4*": [54, 54, 107, 253, 253, 258, 265, 265, 292, 307, 307, 333], "ζ = 1/2": [103, 103, 183, 230, 230, 232, 264, 264, 269, 315, 315, 421], "ζ = 3/4*": [141, 141, 190, 209, 209, 231, 241, 262, 262, 319, 319, 444], "ζ = 1": [158, 158, 167, 198, 198, 219, 260, 260, 262, 321, 321, 432]}, "(ζ, ζ, 0)": {"ζ = 0": [0, 0, 0, 264, 264, 264, 266, 266, 266, 302, 302, 302], "ζ = 1/4*": [75, 94, 131, 244, 245, 253, 264, 286, 298, 303, 309, 342], "ζ = 1/2": [134, 146, 210, 216, 220, 222, 253, 281, 288, 294, 335, 373], "ζ = 3/4*": [161, 176, 180, 187, 214, 230, 242, 266, 278, 304, 341, 397], "ζ = 1": [158, 158, 167, 198, 198, 219, 260, 260, 262, 321, 321, 432]}, "(ζ, ζ, ζ)": {"ζ = 0": [0, 0, 0, 264, 264, 264, 266, 266, 266, 302, 302, 302], "ζ = 1/8*": [58, 58, 81, 255, 259, 259, 273, 273, 294, 303, 303, 305], "ζ = 1/4*": [104, 104, 150, 241, 242, 242, 283, 283, 299, 304, 304, 345], "ζ = 3/8*": [141, 141, 201, 218, 218, 237, 283, 283, 300, 300, 306, 353], "ζ = 1/2": [164, 164, 200, 200, 215, 242, 283, 283, 296, 296, 326, 334]}}, "density_of_states": {"bin_width_cm-1": 25, "percent_of_modes": [0, 0, 0, 1, 2, 4, 10, 8, 14, 13, 13, 12, 9, 4, 4, 3, 2, 1]}, "mean_frequency_cm-1": 247, "mean_frequency_by_element_cm-1": {"Ru": 205, "Ti": 278, "Si": 299}, "debye_temperature_of_the_mean_frequency_K": 473, "widest_gap_cm-1": 0, "zero_point_energy_meV_per_atom": 45.9, "vibrational_free_energy_meV_per_atom": {"50 K": 46, "100 K": 45, "200 K": 34, "298 K": 15, "600 K": -87, "1000 K": -279}, "vibrational_entropy_J_per_K_mol_atoms": {"50 K": 0.7, "100 K": 4.7, "200 K": 15.1, "298 K": 23.3, "600 K": 39.7, "1000 K": 52.1}, "isochoric_heat_capacity_J_per_K_mol_atoms": {"50 K": 2.3, "100 K": 10.2, "200 K": 19.2, "298 K": 22.0, "600 K": 24.2, "1000 K": 24.7}, "isochoric_specific_heat_at_298_K_J_per_g_K": 0.317, "mean_on_site_force_constant_N_per_m": {"Ru": 267, "Ti": 231, "Si": 153}, "rms_displacement_along_one_axis_at_298_K_Å": {"Ru": 0.049, "Ti": 0.054, "Si": 0.063}, "rms_displacement_along_one_axis_at_0_K_Å": {"Ru": 0.03, "Ti": 0.037, "Si": 0.046}}, "structure": {"cell": {"a": 5.96}, "sites": [["Ru", "8c", 0.25, 0.25, 0.25], ["Ti", "4a", 0, 0, 0], ["Si", "4b", 0.5, 0.5, 0.5]], "relaxed_in": "r²SCAN", "starting_structure": "a calculated one from the Materials Cloud three-dimensional crystals database, as copied in the data set Massive Atomic Diversity"}, "ground_state": {"method": "r²SCAN", "program": "dft", "energy_above_hull_meV_per_atom": 0, "magnetic_order": "none"}, "notes_on_the_results": {"notes": ["With so small a gap the electrons are smeared by 0.15 eV, as a metal's are, which can put some of them across it.", "The band gap in r²SCAN is too small for Born charges, so the LO–TO splitting is left out near Γ, and the top of each band of modes may be too low. So may the highest frequency, and any gap between the bands may be too wide or not be real.", "The zone's boundary is listed only where a wave doubles the cell. The softest mode there has 100% of its kinetic energy on Ru, and moves the atoms mostly across the wavevector. Ru moves furthest.", "The spectrum has no gap wider than 6 cm⁻¹."]}, "run_times": {"this_property": ["r²SCAN single point (4 atoms, 3,456 k-points): 9 s on 4 vCPUs (AMD EPYC).", "r²SCAN single point, 11 runs: from 28 s (4 atoms, 3,456 k-points) to 99 s (16 atoms, 864 k-points) on 16 vCPUs (AMD EPYC), summing to 12 min.", "phonopy, phonon spectrum and thermal properties from given force constants (4 atoms): 2 s on 4 vCPUs (AMD EPYC).", "phonopy, phonon density of states from given force constants (4 atoms): 2 s on 4 vCPUs (AMD EPYC).", "phonopy, phonon dispersion from given force constants (4 atoms): 1 s on 4 vCPUs (AMD EPYC).", "Together these used 3.2 vCPU-hours."]}}